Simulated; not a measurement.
{"formula": "ScZr3", "space_group": "Pmmn", "property": "relaxed structure and formation energy", "method": {"name": "r²SCAN", "program": "dft", "known_error": "On alloys and other crystals with few anions or none in our tests, it missed measured formation enthalpies by 0.05 eV per atom and volumes by 1.5% on average. Its competing phases and elements may have used any of our builds. Put on one zero, their energies agreed within 0.13 meV per atom in nine of ten, but about one magnetic run in fifty ended in another state."}, "notes": ["A learned potential took the relaxation's first steps, and DFT finished it. No distortion of lower symmetry was looked for, except any that an order of spins or orbitals brings, so the crystal may be unstable against one.", "The hull is built from a list of measured and predicted phases of these elements, in the same method. Most of those were relaxed by a learned potential and then loosely by DFT, which in a few left the potential's cell as it was.", "In our tests the cohesive energies of 22 transition metals missed by 0.4 eV per atom on average, and a compound carries its elements' errors in proportion.", "The states at the Fermi level are averaged over about 0.1 eV.", "A label such as Zr1 counts that element's sites, in the structure's order.", "The formation energy is relative to hcp Sc (ferromagnetic in r²SCAN, unlike the real metal; the moments lower that metal by about 40 meV per Sc atom) and ω-Zr (lower in r²SCAN than its usual form)."], "values": {"formation_energy_eV_per_atom": -0.007, "energy_above_hull_meV_per_atom": 10, "cohesive_energy_eV_per_atom": 5.28, "band_gap_eV": 0.0, "states_at_fermi_level_per_eV_per_atom": 0.71, "unenhanced_sommerfeld_coefficient_mJ_per_K2_per_mol_of_atoms": 1.68, "density_g_per_cm3": 5.61, "volume_Å3_per_atom": 23.57, "magnetic_order": "none", "dimensions_of_bonding": 3, "is_polar": false, "nearest_neighbours_Å": {"Sc–Zr": 3.17, "Zr–Zr": 3.17}, "neighbours": {"Sc": "12 Zr at 3.17 to 3.27 Å [anticuboctahedron]", "Zr1": "8 Zr (4 at 3.17, 2 at 3.26 and 2 at 3.27 Å) and 4 Sc (2 at 3.17 and 2 at 3.26 Å) [anticuboctahedron]", "Zr2": "8 Zr at 3.17 to 3.28 Å and 4 Sc (2 at 3.18, 1 at 3.24 and 1 at 3.27 Å) [anticuboctahedron]"}, "lowest_mixture_of_other_formulas": [{"formula": "ScZr8", "space_group": "P6/mmm", "share_of_atoms": 0.844, "formation_energy_eV_per_atom": -0.02, "structure_is_by_analogy": true}, {"formula": "Sc", "share_of_atoms": 0.156}], "energy_above_that_mixture_meV_per_atom": 10}, "structure": {"origin_choice": 2, "cell": {"a": 5.121, "b": 6.518, "c": 5.65}, "sites": [["Sc", "2a", 0.25, 0.25, 0.1648], ["Zr", "2b", 0.25, 0.75, 0.1669], ["Zr", "4e", 0.25, 0.0013, 0.6674]], "relaxed_in": "r²SCAN", "before_relaxation": {"source": "a calculated one from the Open Quantum Materials Database", "space_group": "Pmmn", "origin_choice": 2, "cell": {"a": 5.135, "b": 6.466, "c": 5.605}, "sites": [["Sc", "2a", 0.25, 0.25, 0.1655], ["Zr", "2b", 0.25, 0.75, 0.1664], ["Zr", "4e", 0.25, 0.0008, 0.6675]]}}, "notes_on_the_results": {"notes": ["Another structure of this formula, one from the Materials Project in space group P6_3/mmc, lies 3 meV per atom below the crystal, which counts as a tie, and has nearly the same volume.", "No lower state came from starting with parallel or opposed spins."]}, "run_times": {"relaxation_and_ground_state": ["The learned potential PET-MAD, first guess at the structure, which DFT may not use (8 atoms): 15 s on 4 vCPUs (AMD EPYC).", "r²SCAN single point, 12 runs (8 atoms): from 9 s (160 k-points, light settings) to 31 s (160 k-points, spin-polarised, light settings) on 4 vCPUs (AMD EPYC), summing to 4.2 min.", "r²SCAN relaxation (8 atoms, 200 k-points, 5 steps): 8 s on 16 vCPUs (AMD EPYC).", "r²SCAN single point with band energies (8 atoms, 240 k-points, bands at 210 k-points): 10 s on 16 vCPUs (AMD EPYC).", "Together these used 23 vCPU-minutes."]}}